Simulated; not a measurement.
{"reaction": "TaMe2 → TaMe + Me", "what": "Loss of Me from dimethyltantalum as a radical, in the gas", "ligands": {"Me": "methyl"}, "about": "Each species is calculated as one uncharged molecule in vacuum, in its lowest form found, whatever its form in a real solid, liquid or vapour. Molecules are chosen to fill series, and some have never been made.", "series": ["Loss of Me from MMe2 as a radical, in the gas", "Loss of X from TaX2 as a radical, in the gas", "Loss of Me from TaMeₙ as a radical, in the gas"], "method": {"program": "The DFT code, in Gaussian basis sets, with all electrons and scalar relativity (X2C).", "structures": "Shapes, conformers and spins were searched with the learned potential OrbMol-v2. The lowest few of each spin were then relaxed in PBE0-D3(BJ), which also gave the harmonic vibrations. That used x2c-TZVPPall on C and H, and the energies' basis on other atoms.", "energies": "Single points on those structures, each with a search for lower electronic states, in x2c-TZVPPall (quadruple zeta from K on) with added diffuse functions, and with no counterpoise correction. Open shells are unrestricted, and so is a singlet where that lowers it. Each species has the spin that is lowest in ωB97M-V, which is the main method. ωB97M(2) is a double hybrid. Its second-order term can fail badly for a partly filled d shell, above all in the first row.", "CCSD(T)": "On restricted Hartree–Fock orbitals, in x2c-TZVPPall, plus MP2's change on going to x2c-QZVPPall with added diffuse functions. Hf to Hg instead have cc-pwCVTZ-PP and cc-pwCVQZ-PP, with core potentials. The valence is correlated, with any shells just under it, and the rest is frozen. It isn't extrapolated to a complete basis.", "thermal_terms": "An ideal gas at 1 bar, of rigid rotors with PBE0-D3(BJ)'s unscaled harmonic vibrations. The entropy of modes under about 100 cm⁻¹ is damped by Grimme's formula. Only one conformer counts, so entropies and free energies of floppy molecules are rough. All the methods share these terms, and the spin–orbit shift.", "charges_and_bond_orders": "Intrinsic charges and spin populations come from the DFT code's own form of intrinsic atomic orbitals, and bond orders are Wiberg–Mayer indices in similar orbitals.", "spin_orbit_coupling": "Its shift is that of self-consistent two-component PBE0, in a triple-zeta basis with spin–orbit core potentials on heavy atoms. A light degenerate radical has its first-order lowering instead, and a free F, Cl or Br atom has its hydride's shift plus that lowering (an atom's from the DFT code's built-in PBE atom)."}, "check_against_measurements": "On 30 measured transition metals' bond enthalpies (nearly all to F, Cl or methyl, and none of them to Zr or Hf), ωB97M-V is off by a mean of 18 kJ/mol (4.8%), and passes the marks that were set beforehand. Its changes between like molecules are 23% off, and 47 of the 49 clear ones have the right sign. The other methods' mean errors are PBE0-D3(BJ) 3.7%, r²SCAN-D4 6.2%, ωB97M(2) 5.3%, CCSD(T) 3.8% on 25. CCSD(T)'s leaves out 1 case with a free Cu atom or opposed spins, withheld by a rule made after this check showed that such values can be far off.", "check_of_the_search": "Of 139 random reactions that were searched again, with 2.5 times the effort and other random starts, 0 of 263 species and 2 of 32 saddles came out over 4 kJ/mol lower. The largest fall in a barrier was 41 kJ/mol (13%). The reaction enthalpies moved by a mean of 0.1 kJ/mol (0.04%). That leaves out 1 whose repeat hadn't ended.", "doubts": ["Some of these results are doubtful; see the notes after them."], "products_less_reactants": {"enthalpy_at_298_K_kJ_per_mol": {"ωB97M-V": 297.5, "PBE0-D3(BJ)": 306.2, "r²SCAN-D4": 306.0, "ωB97M(2)": 306.6, "CCSD(T)": 293.8}, "agreement": "The 5 values agree on its sign. They span 13 kJ/mol, or 4% of ωB97M-V's.", "its_parts_kJ_per_mol": {"ωB97M-V electronic energy": 311.2, "spin–orbit shift": -6.3, "PBE0-D3(BJ) zero-point energy": -10.5, "heating to 298 K": 3.2}, "PBE0-D3(BJ)_entropy_at_298_K_J_per_mol_K": 135, "ωB97M-V_Gibbs_energy_at_1_bar_kJ_per_mol": {"298 K": 257, "500 K": 230, "700 K": 203}, "D3(BJ)_dispersion's_part_of_PBE0's_value_kJ_per_mol": 4.8}, "the_broken_bond_in_PBE0-D3(BJ)": {"ligand": "Me", "distances_Å": {"Ta–C": 2.078}, "bond_order": 1.01, "relaxed_force_constant_N_per_m": 188, "ligand's_intrinsic_charge_e": -0.31, "ligand's_Bader_charge_e": -0.5, "electronic_energy_to_part_the_unrelaxed_fragments_kJ_per_mol": 356, "their_relaxation_afterwards_kJ_per_mol": {"the rest": -3, "the ligand": -33}}, "ceilings_on_the_rate": {"method": "A rough ceiling, as no path was searched: the equilibrium constant, times the rate at which the two products would rejoin if every collision of hard spheres 5 Å across did so, and at most kT/h. A barrier to rejoining, a change of spin or the need to line up makes the real rate lower, perhaps by powers of ten. It's the forward rate alone, in the high-pressure limit, so a small molecule at a reactor's pressure can be far slower, and a surface far faster. The rates aren't checked against measurements, and an error of 10 kJ/mol changes one 8-fold at 300 °C. The methods share their entropies, whose error can be tenfold too, and isn't in the spread.", "200 °C": {"log10_of_the_rate_per_s": {"ωB97M-V": -15.7, "PBE0-D3(BJ)": -16.7, "r²SCAN-D4": -16.7, "ωB97M(2)": -16.8, "CCSD(T)": -15.3}, "spread_across_methods_in_powers_of_ten": 1.4, "in_ωB97M-V": {"set_by": "the products' parting", "ΔH_kJ_per_mol": 296, "log10_of_the_prefactor_of_exp(−ΔH/RT)_per_s": 17.0}}, "300 °C": {"log10_of_the_rate_per_s": {"ωB97M-V": -10.1, "PBE0-D3(BJ)": -10.9, "r²SCAN-D4": -10.8, "ωB97M(2)": -10.9, "CCSD(T)": -9.7}, "spread_across_methods_in_powers_of_ten": 1.2, "in_ωB97M-V": {"set_by": "the products' parting", "ΔH_kJ_per_mol": 295, "log10_of_the_prefactor_of_exp(−ΔH/RT)_per_s": 16.9}}, "400 °C": {"log10_of_the_rate_per_s": {"ωB97M-V": -6.1, "PBE0-D3(BJ)": -6.8, "r²SCAN-D4": -6.7, "ωB97M(2)": -6.8, "CCSD(T)": -5.8}, "spread_across_methods_in_powers_of_ten": 1.0, "in_ωB97M-V": {"set_by": "the products' parting", "ΔH_kJ_per_mol": 294, "log10_of_the_prefactor_of_exp(−ΔH/RT)_per_s": 16.8}}}, "species": [{"species": "TaMe2", "name": "dimethyltantalum", "formula": "C2H6Ta", "spin": "doublet", "⟨S²⟩_in_ωB97M-V": 0.844, "spins_tried": ["doublet", "quartet"], "electronic_energies_of_other_low_spins_over_this_one_kJ_per_mol": {"quartet": {"ωB97M-V": 18.4, "PBE0-D3(BJ)": -2.3, "r²SCAN-D4": 8.3, "ωB97M(2)": 8.9}}, "starts_relaxed": {"by the learned potential": 34, "by DFT, until clearly higher": 2}, "in_PBE0-D3(BJ)": {"bonds_to_the_centre": [{"ligand": "Me", "count": 2, "distances_Å": {"Ta–C": 2.078}, "bond_order": 1.01, "relaxed_force_constant_N_per_m": 188, "ligand's_intrinsic_charge_e": -0.31}], "angles_degrees": {"C–Ta–C": [132]}, "centre's_charge_e": {"intrinsic": 0.63, "Bader": 1.01}, "centre's_intrinsic_spin_population": 1.02, "dipole_moment_D": 0.17, "highest_filled_level_eV": -4.99, "orbital_gap_eV": 3.31, "zero_point_energy_kJ_per_mol": 173.5, "entropy_at_298_K_J_per_mol_K": 336, "strongest_harmonic_infrared_bands_[cm⁻¹,km/mol]": [[269, 14], [405, 8], [584, 40], [1148, 61], [1396, 26]], "atoms_Å": "Ta 0.000 0.000 0.000; C -0.377 1.064 -1.745; H -1.196 1.765 -1.892; H -0.446 0.253 -2.496; H 0.588 1.584 -1.907; C -0.980 -0.057 1.832; H -1.191 -1.139 1.942; H -0.162 0.193 2.535; H -1.869 0.515 2.091"}}, {"species": "TaMe", "name": "methyltantalum", "formula": "CH3Ta", "spin": "triplet", "⟨S²⟩_in_ωB97M-V": 2.024, "spins_tried": ["singlet", "triplet", "quintet"], "electronic_energies_of_other_low_spins_over_this_one_kJ_per_mol": {"quintet": {"ωB97M-V": 43.0, "PBE0-D3(BJ)": 3.3, "r²SCAN-D4": 4.4, "ωB97M(2)": 29.4}, "broken-symmetry singlet (a mixture of spins, with ⟨S²⟩ = 1.06 in ωB97M-V)": {"ωB97M-V": 32.3, "PBE0-D3(BJ)": 22.7, "r²SCAN-D4": 10.3, "ωB97M(2)": 31.7}}, "starts_relaxed": {"by the learned potential": 42, "by DFT, until clearly higher": 15}, "in_PBE0-D3(BJ)": {"bonds_to_the_centre": [{"ligand": "Me", "count": 1, "distances_Å": {"Ta–C": 2.063}, "bond_order": 1.08, "relaxed_force_constant_N_per_m": 252, "ligand's_intrinsic_charge_e": -0.26}], "centre's_charge_e": {"intrinsic": 0.27, "Bader": 0.45}, "centre's_intrinsic_spin_population": 2.03, "dipole_moment_D": 0.12, "highest_filled_level_eV": -4.77, "orbital_gap_eV": 2.68, "zero_point_energy_kJ_per_mol": 84.8, "entropy_at_298_K_J_per_mol_K": 277, "strongest_harmonic_infrared_bands_[cm⁻¹,km/mol]": [[539, 19], [1143, 23], [1379, 10], [3065, 2]], "atoms_Å": "Ta 0.000 0.000 0.000; C 0.353 0.751 -1.889; H -0.492 1.387 -2.190; H 1.277 1.347 -1.876; H 0.460 -0.082 -2.597"}}, {"species": "Me", "name": "methyl radical", "formula": "CH3", "smiles": "[CH3]", "spin": "doublet", "⟨S²⟩_in_ωB97M-V": 0.753}], "notes_on_the_results": {"doubts": ["The methods disagree on the spin of TaMe2: the quartet is lower in PBE0-D3(BJ). Every value is for the doublet."]}, "run_times": ["search over shapes, conformers and spins, with the learned potential OrbMol-v2, 3 runs (4 to 9 atoms): 14 to 27 s each on 4 vCPUs (AMD EPYC, Intel Xeon).", "PBE0-D3(BJ) relaxations and vibrations, in the DFT code, 3 runs (4 to 9 atoms): 14 to 2,206 s each on 4 vCPUs (AMD EPYC, Intel Xeon).", "single points in four functionals, with PBE0's charges and bond orders, in the DFT code, 6 runs (4 to 9 atoms): 15 to 379 s each on 4 vCPUs (AMD EPYC).", "PBE0 single points without and with spin–orbit coupling, in the DFT code, 3 runs (4 to 9 atoms): 3 to 105 s each on 4 vCPUs (AMD EPYC).", "CCSD(T) in a triple-zeta basis, and MP2 in a quadruple-zeta one, in the DFT code (9 atoms): 164 s on 16 vCPUs (AMD EPYC).", "CCSD(T) in a triple-zeta basis, and MP2 in a quadruple-zeta one, in the DFT code (5 atoms): 132 s on 8 vCPUs (AMD EPYC).", "CCSD(T) in a triple-zeta basis, and MP2 in a quadruple-zeta one, in the DFT code (4 atoms): 4 s on 4 vCPUs (AMD EPYC).", "PBE0-D3(BJ) single points of the two unrelaxed fragments, in the DFT code (5 atoms): 20 s on 4 vCPUs (AMD EPYC)."]}